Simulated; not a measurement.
{"formula": "Sr2Au3In2", "space_group": "Cmcm", "property": "Bader charges", "method": {"name": "r²SCAN, with Bader's analysis of the density", "program": "our DFT code", "known_error": "In our tests on over 100 crystals, our DFT code's and VASP's mean charges of an element differed by 0.01 e in the median, and by about 0.3 e at most, in perchlorates, where our DFT code's match a calculation with all the electrons."}, "notes": ["Sites are numbered by element in the order of the structure's list, and are given only where an element's atoms differ by 0.05 e or more.", "A Bader charge is not an oxidation state: in a salt it's usually smaller, and in an alloy it also counts how the atoms share the space.", "Our own script averages the atoms' charges, and gives any maximum of the density on a bond between two like atoms of a non-metal or metalloid to those atoms.", "Electrons between the atoms, as in an electride, count as an atom's unless the density has a maximum there.", "The values leave out spin–orbit coupling."], "structure": {"cell": {"a": 4.485, "b": 20.299, "c": 7.942}, "sites": [["Sr", "4c", 0, 0.056, 0.25], ["Sr", "4c", 0, 0.8525, 0.25], ["Au", "4c", 0, 0.2261, 0.25], ["Au", "8f", 0, 0.4387, 0.0662], ["In", "8f", 0, 0.3077, 0.5536]], "relaxed_in": "r²SCAN", "starting_structure": "a calculated one from the Alexandria database"}, "values": {"mean_charges_e": {"Sr": 1.43, "Au": -1.11, "In": 0.24}, "charges_of_unlike_sites_e": {"Sr1": 1.46, "Sr2": 1.39, "Au1": -1.27, "Au2": -1.03}, "mean_basin_volumes_Å3": {"Sr": 19.9, "Au": 31.4, "In": 23.5}}, "ground_state": {"method": "r²SCAN", "program": "our DFT code", "energy_above_hull_meV_per_atom": 3, "magnetic_order": "none"}, "run_times": {"this_property": ["Our DFT code, r²SCAN single point with Bader charges (14 atoms, 288 k-points): 19 s on 16 vCPUs (AMD EPYC)."]}}